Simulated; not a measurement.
{"formula": "EuPSe3", "space_group": "P2_1/c", "property": "band gap and magnetic moments under pressure", "method": {"name": "r²SCAN+rVV10, from cells of slightly less and more volume with the shape and atoms relaxed, at 0 K", "program": "dft", "known_error": "In our tests of r²SCAN on nine mostly stiff crystals without moments, the gap's dE/d ln V was on average 1.0 eV from the measured one and its dE/dP 7 meV per GPa, though a soft crystal's error per GPa can be many times that, and those tests say nothing of a magnet's slopes."}, "notes": ["The remaining notes are on the crystal's structure and ground state.", "r²SCAN can make the volume of a compound of divalent Eu 5% too small.", "r²SCAN puts europium's filled 4f states too high, so the real gap may be much wider than r²SCAN's.", "r²SCAN+rVV10 can choose the wrong magnetic order, or give one to a crystal that really has none."], "caution": "Some of these results are doubtful; see the notes after them.", "values": {"gap_slope_with_pressure_meV_per_GPa": -23.8, "gap_slope_with_log_volume_eV": 0.84, "least_direct_gap_slope_with_log_volume_eV": 0.77, "log_moment_slope_with_log_volume": 0.01, "hydrostatic_bulk_modulus_GPa": 35.5}, "structure": {"cell": {"a": 6.888, "b": 7.744, "c": 11.709, "beta": 124.41}, "sites": [["Eu", "4e", 0.2101, 0.1127, 0.2509], ["P", "4e", 0.1273, 0.6057, 0.0642], ["Se", "4e", 0.1036, 0.1928, 0.9438], ["Se", "4e", 0.2824, 0.6973, 0.9546], ["Se", "4e", 0.378, 0.0075, 0.7679]], "relaxed_in": "r²SCAN+rVV10", "starting_structure": "a measured one from the Crystallography Open Database"}, "ground_state": {"method": "r²SCAN+rVV10", "program": "dft", "energy_above_hull_meV_per_atom": 0, "band_gap_eV": 0.48, "magnetic_order": "ferromagnetic", "kind_of_order_is_decided_in_this_method": false}, "notes_on_the_results": {"notes": ["With 2% less and more volume (steps of 0.02 in ln V), and the shape and atoms relaxed, in the same magnetic order, the pressure changes by +0.75 and −0.67 GPa, which is a bulk modulus of 35.5 GPa. Each 1% of volume changes a by 0.39%, b by 0.32% and c by 0.31%, and the angles too.", "The r²SCAN+rVV10 gap changes by −16 meV when squeezed and by +18 meV when stretched, so dE/d ln V is 0.84 eV and dE/dP is −23.8 meV per GPa.", "The least direct gap changes by −14 meV when squeezed and by +17 meV when stretched, so its dE/d ln V is 0.77 eV and its dE/dP is −21.8 meV per GPa.", "The integral of the spin density's size, which is 1.43 μB per atom, changes by −0.02% when squeezed and by +0.02% when stretched, so d ln m/d ln V is 0.01. The net moment doesn't change.", "A slope of under 1 eV in the volume is within the method's error, so even its sign is unsure.", "The remaining notes are on the crystal's structure and ground state.", "The magnetic order is undecided, since the lowest states are too close to rank with confidence."]}, "run_times": {"this_property": ["r²SCAN+rVV10 relaxation in a fixed cell, 7 runs (20 atoms, 72 k-points, spin-polarised): from 25 s (1 step) to 1.9 min (5 steps) on 16 vCPUs (AMD EPYC), summing to 9.0 min.", "r²SCAN+rVV10 single point with band energies, 3 runs (20 atoms, 72 k-points, spin-polarised): from 42 s (bands at 45 k-points) to 47 s (bands at 46 k-points) on 16 vCPUs (AMD EPYC), summing to 2.2 min.", "Together these used 3.0 vCPU-hours."]}}